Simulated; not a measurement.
{"material": "amorphous SiO₂/largely crystalline HfO₂ with an oxide layer of 75% Sr and 25% Ge", "family": "dipole layers between amorphous silica and largely crystalline hafnia", "design": {"dopant": "Ge", "codopant": "Sr", "share": 75}, "added_cations_1e14_per_cm2": {"Ge": 1.81, "Sr": 5.44}, "method": "Learned potentials made this structure. NEP89 quenched the two films, and PET-MAD relaxed them, and then, with every mass set to 25 u, melted the middle of the stack at 5000 K, held it at 3200 K for 4.5 ps, cooled it to 1400 K in 9 ps and then to 100 K, and relaxed it. r²SCAN at 500 eV (PAW, Γ point, dipole correction) then relaxed it for up to 12 steps, towards 0.12 eV/Å. Atoms tagged 0 stayed where the potentials put them, and those tagged 2 moved as one body. The undoped stacks' and crystalline oxides' values were calculated beforehand in the DFT code, with the same PAW files. A threshold shift is the vacuum step of a blank, which is the same stack with a layer of HfO₂, less this stack's.", "check_against_measurements": "This method missed its check: for six elements, differences between mean shifts were 0.32 V off, where 0.25 was allowed and predicting no change gives 0.44. That supports a large change's direction, and not its size. The other quantities are unchecked. No measured shift was compared for Ge. Measured with Sr alone, in other stacks: the most negative of five caps of unknown dose (Kirsch et al., Applied Physics Letters, 2008), whose shifts were 0.25 to 0.6 V in size (Sivasubramani et al., VLSI Symposium 2007).", "limits": "There is no silicon channel, gate metal or fixed charge, and the layer was put at the interface by hand. The potentials have no explicit long-range electrostatics. PET-MAD's energies favour large dipoles more than r²SCAN's do, so it probably exaggerates differences between layers. The slab's free faces can set its gap. The melt's height is fixed by an assumed volume for each oxide, which the added thickness mostly repeats.", "note": "This is one small glass. Its step scatters from glass to glass by 0.6 to 1.2 V, depending on the layer, so only the mean of many is a prediction. A state's shares are as the DFT code divides it among the atoms, and another division would give other shares.", "zero_of_the_shifts": "The blank only adds HfO₂ to HfO₂, which should shift nothing, yet its vacuum step lies 0.26 ± 0.05 V from that of the stack with no layer, for an unknown cause. So the zero of these shifts is unsure by about that much, and those from the blank were mostly more negative than the measured ones.", "threshold_shift_of_all_cells_V": {"mean": -0.923, "standard_error": 0.083, "cells": 128, "mean_from_the_stack_with_no_layer": -0.659}, "r2SCAN": {"vacuum_step_hafnia_less_silica_eV": -0.067, "slab_gap_eV": 3.748, "highest_filled_state_shares": {"O": 0.95, "Si": 0.0, "Hf": 0.05, "Sr": 0.0, "Ge": 0.0}, "lowest_empty_state_shares": {"O": 0.62, "Si": 0.17, "Hf": 0.01, "Sr": 0.02, "Ge": 0.17}, "threshold_shift_V": -1.492, "largest_force_left_eV_per_angstrom": 0.096, "dopants": {"Ge": {"effective_coordination_number": 4.38, "oxygen_bond_angstrom": 1.801, "share_of_its_oxygens_on_Si": 0.56, "share_of_its_oxygens_on_Hf": 0.44}, "Sr": {"effective_coordination_number": 6.36, "oxygen_bond_angstrom": 2.627, "share_of_its_oxygens_on_Si": 0.52, "share_of_its_oxygens_on_Hf": 0.67}}, "Si_O_Si_bridges": 41, "oxygens_on_one_Si": 15, "O_O_bonds": 0}, "structure_from_the_learned_potentials": {"cell_angstrom": [10.5, 10.5, 29.0], "elements": "O O Si O O O O Si Si O O Si O O O Si O O Si Si Si O O Si O O O Si O O Si Si O O O O O Si Si O O O Si Si O O Si O O Si O O O O O O O O O Si O Si Si O O O O Si Si O O Si O Hf O Hf O Hf Hf O O Hf Hf O O O O Hf O O O O O O O Hf O Hf O Hf O Hf O O Hf O O Hf O O O Hf O Hf O O O O O Hf O O O Hf O O O O Hf Hf O Hf Hf Hf O O O Hf O O O O O Hf Sr O Sr O Sr O Ge Sr O O O O Sr O Ge O O Sr", "tags": "011101000101001110010010000011001100010010101110111010100001101011110111112211121121222211222112111112122111222222221111121112121221121222211222111111111111111111", "positions_angstrom": [[2.293, 9.936, 7.14], [7.572, 1.064, 10.233], [7.997, 6.577, 11.971], [2.956, 5.42, 10.823], [10.026, 10.475, 7.345], [0.512, 5.605, 11.982], [7.614, 9.796, 6.036], [3.198, 8.731, 6.546], [0.568, 2.601, 8.613], [8.98, 2.771, 14.126], [9.346, 1.275, 5.248], [4.079, 0.055, 11.736], [1.461, 1.271, 8.621], [9.196, 4.045, 5.38], [5.491, 5.458, 10.427], [6.862, 5.444, 9.527], [9.367, 7.545, 11.981], [6.15, 9.936, 8.192], [1.002, 10.329, 8.04], [7.944, 3.608, 13.154], [3.392, 6.002, 7.422], [3.493, 7.612, 7.699], [6.437, 3.044, 12.636], [0.441, 7.893, 5.746], [5.853, 1.203, 6.23], [0.282, 7.858, 7.387], [1.754, 5.787, 7.488], [6.083, 5.442, 6.688], [7.51, 3.936, 9.523], [5.156, 0.076, 10.516], [0.398, 6.431, 8.197], [9.341, 2.633, 6.169], [8.39, 5.188, 12.696], [4.363, 3.222, 10.797], [2.081, 8.043, 5.474], [0.166, 2.857, 7.071], [4.703, 9.292, 6.064], [4.151, 4.661, 10.015], [6.062, 10.117, 6.576], [10.09, 9.16, 5.164], [10.485, 10.428, 11.921], [6.029, 2.026, 8.691], [9.974, 6.197, 17.677], [9.2, 10.286, 5.94], [0.845, 9.518, 9.452], [1.275, 3.785, 9.515], [1.133, 9.77, 11.044], [9.614, 5.577, 7.602], [8.686, 2.954, 11.71], [4.878, 2.925, 12.344], [9.673, 2.358, 9.393], [6.267, 6.156, 8.13], [6.861, 7.433, 12.663], [4.55, 5.86, 6.221], [2.568, 0.059, 11.194], [10.116, 6.56, 5.234], [7.469, 5.895, 5.914], [5.995, 3.833, 6.691], [8.076, 2.392, 7.149], [6.228, 0.58, 9.405], [4.268, 9.417, 12.86], [9.087, 5.544, 6.025], [8.31, 2.602, 10.206], [3.85, 4.76, 8.392], [1.784, 3.423, 12.484], [2.424, 5.646, 14.252], [7.85, 6.404, 10.343], [2.586, 4.116, 13.823], [6.465, 2.39, 7.173], [7.266, 4.406, 14.666], [0.308, 6.653, 9.754], [0.282, 7.074, 11.324], [2.519, 6.896, 19.702], [7.03, 1.725, 20.212], [4.656, 0.509, 21.826], [8.148, 1.771, 23.405], [6.538, 10.114, 20.124], [9.937, 3.171, 18.62], [2.168, 2.096, 16.703], [6.394, 2.922, 23.834], [4.833, 5.705, 18.617], [4.241, 10.198, 14.854], [9.894, 4.357, 22.303], [4.986, 0.078, 16.824], [4.655, 5.759, 21.821], [9.901, 0.481, 23.779], [1.145, 0.515, 21.822], [4.65, 7.019, 23.402], [3.932, 8.429, 15.474], [6.321, 9.717, 14.916], [9.904, 8.172, 23.832], [8.151, 8.487, 22.019], [4.653, 8.486, 22.014], [6.568, 7.413, 20.098], [6.353, 3.653, 20.244], [4.649, 1.771, 23.405], [5.337, 1.657, 19.059], [4.601, 7.104, 19.923], [2.823, 4.28, 20.155], [4.828, 3.732, 18.756], [0.24, 9.713, 17.745], [1.146, 1.772, 23.404], [1.841, 3.234, 14.93], [1.145, 3.239, 22.013], [1.147, 7.022, 23.399], [2.906, 9.707, 20.144], [10.323, 4.536, 20.124], [5.984, 8.42, 16.483], [6.405, 0.481, 23.777], [4.648, 3.233, 22.01], [2.897, 5.729, 23.764], [9.901, 9.609, 22.306], [8.144, 5.765, 21.822], [2.896, 4.352, 22.3], [8.145, 3.238, 22.015], [1.14, 5.762, 21.819], [0.262, 2.676, 16.89], [2.605, 0.715, 18.144], [7.72, 7.313, 16.259], [8.006, 8.632, 19.593], [9.293, 7.304, 18.624], [2.898, 8.169, 23.83], [0.461, 1.798, 19.474], [4.341, 10.409, 18.796], [4.385, 1.398, 12.675], [6.399, 5.73, 23.778], [3.369, 3.472, 17.371], [6.398, 8.171, 23.836], [9.397, 8.803, 16.618], [6.404, 9.605, 22.308], [8.156, 0.514, 21.824], [1.019, 10.432, 19.456], [6.951, 5.293, 16.314], [6.397, 4.356, 22.305], [6.219, 3.704, 17.299], [9.896, 2.923, 23.832], [2.898, 0.48, 23.773], [8.15, 7.019, 23.406], [2.897, 2.921, 23.83], [8.98, 4.936, 17.292], [9.763, 9.576, 20.23], [1.15, 8.489, 22.008], [9.895, 5.731, 23.774], [2.901, 9.605, 22.305], [10.234, 4.784, 14.869], [9.361, 9.946, 15.058], [4.55, 6.924, 13.443], [4.754, 8.428, 18.302], [7.145, 1.36, 16.559], [1.38, 8.208, 11.597], [1.506, 4.458, 11.111], [2.989, 6.435, 16.82], [0.896, 5.47, 18.138], [2.588, 0.749, 15.223], [5.367, 6.46, 15.936], [7.653, 9.42, 17.686], [0.362, 1.229, 13.891], [10.444, 6.979, 16.308], [1.49, 5.448, 19.921], [8.271, 2.034, 18.758], [4.163, 3.931, 13.408], [8.089, 9.593, 13.023]]}, "structure_after_r2SCAN": {"cell_angstrom": [10.5, 10.5, 29.0], "elements": "O O Si O O O O Si Si O O Si O O O Si O O Si Si Si O O Si O O O Si O O Si Si O O O O O Si Si O O O Si Si O O Si O O Si O O O O O O O O O Si O Si Si O O O O Si Si O O Si O Hf O Hf O Hf Hf O O Hf Hf O O O O Hf O O O O O O O Hf O Hf O Hf O Hf O O Hf O O Hf O O O Hf O Hf O O O O O Hf O O O Hf O O O O Hf Hf O Hf Hf Hf O O O Hf O O O O O Hf Sr O Sr O Sr O Ge Sr O O O O Sr O Ge O O Sr", "tags": "011101000101001110010010000011001100010010101110111010100001101011110111112211121121222211222112111112122111222222221111121112121221121222211222111111111111111111", "positions_angstrom": [[2.293, 9.936, 7.14], [7.577, 1.031, 10.216], [8.019, 6.587, 11.862], [2.972, 5.461, 10.782], [10.026, 10.475, 7.345], [0.546, 5.631, 11.97], [7.614, 9.796, 6.036], [3.198, 8.731, 6.546], [0.568, 2.601, 8.613], [8.723, 2.747, 14.115], [9.346, 1.275, 5.248], [4.013, 0.066, 11.641], [1.461, 1.271, 8.621], [9.196, 4.045, 5.38], [5.52, 5.408, 10.42], [6.882, 5.423, 9.508], [9.378, 7.564, 11.91], [6.15, 9.936, 8.192], [1.002, 10.329, 8.04], [7.843, 3.636, 13.046], [3.392, 6.002, 7.422], [3.493, 7.612, 7.699], [6.423, 3.014, 12.366], [0.441, 7.893, 5.746], [5.853, 1.203, 6.23], [0.282, 7.858, 7.387], [1.754, 5.787, 7.488], [6.083, 5.442, 6.688], [7.534, 3.915, 9.52], [5.119, 0.085, 10.451], [0.398, 6.431, 8.197], [9.341, 2.633, 6.169], [8.421, 5.162, 12.502], [4.278, 3.193, 10.707], [2.081, 8.043, 5.474], [0.166, 2.857, 7.071], [4.703, 9.292, 6.064], [4.154, 4.662, 9.999], [6.062, 10.117, 6.576], [10.09, 9.16, 5.164], [10.424, 10.447, 11.802], [6.029, 2.026, 8.691], [9.971, 6.22, 17.287], [9.2, 10.286, 5.94], [0.842, 9.481, 9.41], [1.242, 3.819, 9.477], [1.108, 9.787, 10.993], [9.614, 5.577, 7.602], [8.745, 2.896, 11.7], [4.846, 2.899, 12.233], [9.672, 2.313, 9.366], [6.267, 6.156, 8.13], [6.86, 7.449, 12.491], [4.55, 5.86, 6.221], [2.508, 0.137, 11.09], [10.116, 6.56, 5.234], [7.469, 5.895, 5.914], [5.995, 3.833, 6.691], [8.076, 2.392, 7.149], [6.224, 0.582, 9.392], [4.164, 9.396, 12.703], [9.087, 5.544, 6.025], [8.33, 2.576, 10.203], [3.85, 4.76, 8.392], [1.813, 3.426, 12.395], [2.474, 5.677, 14.064], [7.884, 6.432, 10.228], [2.636, 4.129, 13.735], [6.465, 2.39, 7.173], [7.063, 4.528, 14.336], [0.341, 6.65, 9.747], [0.308, 7.097, 11.314], [2.574, 6.877, 19.159], [7.088, 1.77, 19.812], [4.716, 0.544, 21.372], [8.208, 1.806, 22.95], [6.589, 10.128, 19.7], [9.911, 3.241, 18.124], [1.983, 2.05, 16.573], [6.454, 2.957, 23.379], [4.979, 5.683, 18.156], [4.158, 10.288, 14.688], [9.954, 4.392, 21.848], [5.124, 0.111, 16.509], [4.715, 5.794, 21.366], [9.961, 0.516, 23.325], [1.204, 0.55, 21.367], [4.71, 7.054, 22.948], [3.871, 8.516, 15.264], [6.287, 9.724, 14.534], [9.964, 8.207, 23.377], [8.211, 8.522, 21.564], [4.713, 8.521, 21.559], [6.648, 7.413, 19.674], [6.438, 3.694, 19.808], [4.709, 1.806, 22.95], [5.369, 1.686, 18.744], [4.709, 7.05, 19.489], [2.898, 4.314, 19.715], [4.848, 3.688, 18.353], [0.344, 9.704, 17.307], [1.206, 1.807, 22.949], [1.875, 3.274, 14.825], [1.205, 3.274, 21.558], [1.207, 7.057, 22.944], [2.951, 9.682, 19.742], [10.382, 4.514, 19.689], [6.028, 8.485, 16.126], [6.464, 0.516, 23.322], [4.708, 3.268, 21.556], [2.957, 5.764, 23.31], [9.961, 9.644, 21.851], [8.204, 5.8, 21.367], [2.956, 4.387, 21.845], [8.205, 3.273, 21.56], [1.199, 5.797, 21.364], [0.009, 2.732, 16.324], [2.744, 0.541, 17.716], [7.726, 7.326, 15.957], [8.078, 8.666, 19.205], [9.382, 7.343, 18.265], [2.958, 8.204, 23.376], [0.805, 1.901, 18.598], [4.466, 10.394, 18.476], [4.356, 1.382, 12.597], [6.459, 5.764, 23.324], [3.316, 3.336, 17.122], [6.458, 8.206, 23.381], [9.427, 8.824, 16.241], [6.464, 9.64, 21.853], [8.216, 0.549, 21.369], [1.139, 10.451, 19.001], [6.845, 5.342, 16.037], [6.457, 4.391, 21.85], [6.209, 3.63, 16.881], [9.956, 2.958, 23.377], [2.958, 0.515, 23.318], [8.21, 7.054, 22.952], [2.957, 2.956, 23.376], [8.928, 4.976, 16.974], [9.84, 9.669, 19.778], [1.21, 8.524, 21.554], [9.954, 5.766, 23.32], [2.961, 9.64, 21.851], [10.268, 4.747, 14.631], [9.263, 10.068, 14.769], [4.541, 6.985, 13.223], [4.834, 8.432, 17.943], [7.393, 1.398, 16.031], [1.394, 8.244, 11.575], [1.522, 4.493, 11.065], [2.968, 6.591, 16.513], [0.879, 5.427, 17.68], [2.456, 0.764, 15.018], [5.339, 6.548, 15.576], [7.749, 9.461, 17.316], [0.266, 1.325, 13.744], [10.423, 6.978, 15.901], [1.54, 5.45, 19.464], [8.368, 2.016, 18.382], [4.201, 3.899, 13.326], [8.014, 9.681, 12.718]]}, "run_times": ["melt and quench of 2 cells with the learned potential PET-MAD, 64 runs (162 atoms): 2,434 to 6,188 s each on 4 vCPUs (AMD EPYC, Intel Xeon).", "r²SCAN relaxation, 128 runs (162 atoms): 106 to 1,242 s each on 16 vCPUs (AMD EPYC, Intel Xeon).", "HSE06 single point, 4 runs (162 atoms): 413 to 866 s each on 16 vCPUs (AMD EPYC, Intel Xeon)."]}